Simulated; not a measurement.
{"material": "amorphous SiO₂/largely crystalline HfO₂ with an oxide layer of 50% P and 50% V, at 10.9×10¹⁴ cations/cm²", "family": "thinner and thicker dipole layers between amorphous silica and largely crystalline hafnia", "design": {"dopant": "P", "codopant": "V", "share": 50, "cations": 12}, "added_cations_1e14_per_cm2": {"P": 5.44, "V": 5.44}, "method": "Learned potentials made this structure. NEP89 quenched the two films, and PET-MAD relaxed them, and then, with every mass set to 25 u, melted the middle of the stack at 5000 K, held it at 3200 K for 4.5 ps, cooled it to 1400 K in 9 ps and then to 100 K, and relaxed it. r²SCAN at 500 eV (PAW, Γ point, dipole correction) then relaxed it for up to 12 steps, towards 0.12 eV/Å. Atoms tagged 0 stayed where the potentials put them, and those tagged 2 moved as one body. The undoped stacks' and crystalline oxides' values were calculated beforehand in the DFT code, with the same PAW files. A threshold shift is the vacuum step of a blank, which is the same stack with a layer of HfO₂, less this stack's. In trials with P alone, at eight cations a cell, no chain of bonds joined the silica to the hafnia in 3 of 16 cells. The shift of such a cell is that of two separate faces with the oxide between them, and not of a bonded gate stack. The blank's layer has as many cations as this one. What HSE06 adds to the blank is taken from a blank with eight. No cell was tested for whether bonds still join the silica to the hafnia.", "check_against_measurements": "At this dose the method failed its check. With La, Al and Y, mean shifts from the blank were 0.37 V off, where predicting no shift gives 0.29, though the three came out in the measured order. From the stack with no layer, which wasn't the check's zero, they were 0.20 V off. The measured values were interpolated or scaled from other doses, and the other elements and quantities are unchecked at this one. No measured shift was compared for P. No measured shift was compared for V.", "limits": "There is no silicon channel, gate metal or fixed charge, and the layer was put at the interface by hand. The potentials have no explicit long-range electrostatics. PET-MAD's energies favour large dipoles more than r²SCAN's do, so it probably exaggerates differences between layers. The slab's free faces can set its gap. The melt's height is fixed by an assumed volume for each oxide, which the added thickness mostly repeats.", "note": "This is one small glass. Its step scatters from glass to glass by 0.6 to 1.2 V, depending on the layer, so only the mean of many is a prediction. A state's shares are as the DFT code divides it among the atoms, and another division would give other shares.", "zero_of_the_shifts": "The blank only adds HfO₂ to HfO₂, which should shift nothing, yet its vacuum step lies 0.41 ± 0.05 V from that of the stack with no layer, for an unknown cause. So the zero of these shifts is unsure by about that much, and those from the blank were mostly more negative than the measured ones.", "r2SCAN": {"vacuum_step_hafnia_less_silica_eV": -1.002, "slab_gap_eV": 1.144, "highest_filled_state_shares": {"O": 0.93, "Si": 0.0, "Hf": 0.07, "P": 0.0, "V": 0.0}, "lowest_empty_state_shares": {"O": 0.23, "Si": 0.0, "Hf": 0.01, "P": 0.01, "V": 0.75}, "threshold_shift_V": -1.069, "largest_force_left_eV_per_angstrom": 0.111, "dopants": {"P": {"effective_coordination_number": 3.96, "oxygen_bond_angstrom": 1.536, "share_of_its_oxygens_on_Si": 0.17, "share_of_its_oxygens_on_Hf": 0.54}, "V": {"effective_coordination_number": 3.57, "oxygen_bond_angstrom": 1.701, "share_of_its_oxygens_on_Si": 0.0, "share_of_its_oxygens_on_Hf": 0.45}}, "Si_O_Si_bridges": 46, "oxygens_on_one_Si": 4, "O_O_bonds": 0}, "structure_from_the_learned_potentials": {"cell_angstrom": [10.5, 10.5, 32.0], "elements": "O O O Si O O Si Si O O O O O O Si O O Si Si O O O Si O O Si Si Si Si O O O Si Si O O O O O O O O O Si O Si O O O O O O Si Si Si O Si O Si O Si O O Si O Si Si O O O O O O O Hf Hf O O O Hf O O O Hf O Hf Hf O O O O Hf O Hf O O Hf O Hf O Hf O O Hf O Hf O O O O O O Hf O O O O Hf Hf Hf O O O O O Hf O Hf O O O Hf Hf Hf O O Hf O Hf O O O O O O O P P O O O O P O V O O O V P O O O O O O O O V O O O O O O O O P P O O O V V O V", "tags": "010101000100110001111001111100000010100001110011001100111000000011110011212111122111122221111111211112222122122221112211222111121211211221221121111111111111111111111111111111111111111111", "positions_angstrom": [[1.491, 1.993, 8.749], [3.622, 1.959, 10.294], [9.067, 2.102, 5.243], [3.323, 9.37, 13.145], [9.126, 8.83, 7.401], [2.596, 5.821, 12.114], [10.117, 4.784, 8.125], [3.852, 3.66, 6.412], [1.049, 8.034, 7.468], [4.638, 8.59, 10.326], [8.272, 7.332, 5.401], [5.706, 0.946, 7.97], [7.244, 2.123, 9.723], [0.399, 10.059, 9.068], [5.2, 6.271, 7.027], [8.322, 10.027, 5.206], [3.523, 3.583, 7.972], [0.654, 1.005, 9.734], [1.985, 4.335, 11.762], [0.393, 4.385, 12.086], [8.802, 8.772, 11.625], [2.605, 4.09, 5.5], [10.39, 8.672, 8.404], [2.247, 8.644, 12.233], [8.751, 6.061, 11.429], [8.419, 2.084, 10.845], [7.757, 9.914, 11.226], [9.544, 4.668, 11.24], [1.323, 4.971, 5.874], [8.034, 4.657, 5.597], [4.728, 7.453, 6.021], [4.507, 6.543, 8.474], [7.152, 0.854, 8.721], [3.943, 8.838, 6.317], [2.427, 7.382, 9.943], [4.949, 4.838, 6.322], [10.015, 4.649, 9.691], [9.481, 3.463, 7.421], [6.614, 1.457, 5.524], [8.233, 0.871, 7.502], [0.058, 4.29, 5.135], [7.512, 10.044, 9.617], [2.602, 2.984, 12.467], [3.767, 7.832, 9.137], [1.112, 4.947, 7.503], [1.286, 8.006, 5.855], [9.767, 1.74, 10.039], [1.443, 0.882, 11.156], [4.82, 10.1, 5.89], [6.773, 6.34, 7.288], [8.502, 3.488, 11.601], [9.872, 7.665, 9.534], [9.26, 3.594, 5.804], [5.319, 1.043, 6.38], [2.766, 2.921, 9.236], [2.998, 9.122, 14.733], [2.835, 1.549, 11.692], [9.29, 6.03, 7.486], [9.034, 8.709, 5.776], [0.013, 8.662, 5.127], [8.076, 6.075, 6.404], [2.578, 8.879, 5.467], [1.52, 6.485, 5.378], [8.101, 0.973, 5.879], [10.03, 10.406, 14.565], [1.987, 7.222, 11.513], [9.519, 7.441, 11.084], [0.422, 7.14, 11.78], [3.565, 8.89, 7.896], [4.25, 2.17, 5.984], [3.497, 0.423, 12.692], [8.151, 0.846, 11.857], [6.878, 5.415, 26.167], [7.449, 3.962, 23.011], [4.166, 5.652, 26.267], [4.31, 9.282, 22.532], [9.538, 0.859, 21.202], [0.409, 10.342, 23.002], [2.611, 8.776, 21.593], [4.282, 1.75, 26.306], [8.19, 0.301, 26.309], [5.69, 8.005, 21.892], [0.369, 1.927, 24.215], [9.296, 9.373, 22.5], [1.178, 5.767, 17.447], [6.947, 7.343, 25.48], [1.384, 3.608, 24.697], [5.244, 7.365, 26.699], [10.464, 3.533, 26.286], [10.476, 1.159, 17.042], [5.304, 5.776, 20.971], [2.766, 6.371, 18.583], [4.75, 3.498, 22.825], [9.922, 1.409, 19.194], [7.204, 7.13, 16.81], [2.024, 3.772, 22.741], [9.54, 9.123, 26.102], [2.476, 6.491, 23.165], [3.582, 5.036, 22.248], [7.613, 10.364, 22.354], [0.742, 1.817, 22.063], [8.006, 8.101, 26.873], [8.293, 6.225, 24.336], [9.156, 5.152, 25.86], [5.673, 1.999, 24.873], [4.318, 1.843, 21.904], [2.696, 2.159, 25.224], [4.876, 5.44, 24.452], [2.598, 1.097, 22.646], [2.312, 5.065, 25.703], [2.961, 0.042, 26.466], [8.465, 9.056, 24.391], [6.368, 3.921, 24.718], [4.405, 10.424, 20.56], [3.206, 9.337, 24.198], [0.432, 10.078, 19.029], [10.239, 6.812, 26.346], [4.155, 8.979, 25.936], [7.527, 8.802, 18.096], [6.543, 1.368, 19.04], [4.613, 3.7, 26.781], [5.474, 0.06, 26.426], [8.001, 3.34, 25.765], [3.519, 3.005, 20.279], [10.374, 7.261, 22.876], [9.048, 5.268, 22.617], [9.701, 3.253, 22.254], [9.367, 1.844, 25.643], [10.215, 3.54, 18.384], [0.188, 0.395, 26.253], [3.596, 4.536, 18.304], [8.002, 1.964, 22.08], [6.81, 0.16, 24.8], [1.401, 7.323, 21.538], [8.141, 0.081, 19.041], [2.859, 7.393, 26.162], [1.669, 0.263, 24.733], [5.784, 9.998, 18.276], [1.276, 6.87, 24.955], [5.781, 8.814, 24.533], [8.217, 1.509, 24.027], [10.465, 5.084, 24.237], [0.818, 8.839, 25.069], [5.204, 0.465, 23.049], [4.015, 7.926, 19.171], [9.203, 5.829, 15.989], [5.494, 8.228, 11.621], [6.333, 6.918, 21.005], [8.332, 2.806, 19.897], [10.05, 8.476, 20.73], [2.238, 4.142, 10.165], [6.185, 6.957, 11.515], [3.586, 3.053, 18.742], [1.247, 7.702, 19.283], [1.832, 0.818, 17.032], [2.52, 5.844, 20.579], [8.16, 9.874, 16.422], [6.244, 1.906, 20.923], [9.104, 4.293, 19.302], [0.025, 8.648, 19.267], [7.444, 2.318, 17.5], [8.397, 1.989, 15.05], [9.772, 5.257, 20.519], [0.981, 2.022, 20.134], [1.049, 4.613, 15.066], [1.181, 7.396, 15.146], [4.884, 2.348, 18.336], [3.112, 10.363, 18.101], [9.235, 0.549, 15.754], [8.073, 5.272, 18.189], [7.652, 6.48, 21.658], [6.736, 7.594, 19.648], [7.005, 4.716, 15.991], [9.45, 8.128, 18.325], [3.061, 7.585, 16.768], [4.612, 8.396, 12.912], [2.433, 2.338, 17.991], [2.17, 8.39, 15.837], [7.852, 5.766, 16.727], [1.365, 9.459, 16.561], [6.319, 9.54, 11.841], [5.729, 2.274, 15.401], [4.222, 9.595, 19.063], [7.109, 2.836, 15.897], [2.392, 1.187, 15.635], [0.532, 5.842, 15.891]]}, "structure_after_r2SCAN": {"cell_angstrom": [10.5, 10.5, 32.0], "elements": "O O O Si O O Si Si O O O O O O Si O O Si Si O O O Si O O Si Si Si Si O O O Si Si O O O O O O O O O Si O Si O O O O O O Si Si Si O Si O Si O Si O O Si O Si Si O O O O O O O Hf Hf O O O Hf O O O Hf O Hf Hf O O O O Hf O Hf O O Hf O Hf O Hf O O Hf O Hf O O O O O O Hf O O O O Hf Hf Hf O O O O O Hf O Hf O O O Hf Hf Hf O O Hf O Hf O O O O O O O P P O O O O P O V O O O V P O O O O O O O O V O O O O O O O O P P O O O V V O V", "tags": "010101000100110001111001111100000010100001110011001100111000000011110011212111122111122221111111211112222122122221112211222111121211211221221121111111111111111111111111111111111111111111", "positions_angstrom": [[1.491, 1.993, 8.749], [3.662, 2.034, 10.223], [9.067, 2.102, 5.243], [3.438, 9.506, 13.051], [9.126, 8.83, 7.401], [2.631, 5.867, 12.102], [10.117, 4.784, 8.125], [3.852, 3.66, 6.412], [1.049, 8.034, 7.468], [4.716, 8.57, 10.312], [8.272, 7.332, 5.401], [5.706, 0.946, 7.97], [7.267, 2.135, 9.707], [0.404, 10.056, 9.083], [5.2, 6.271, 7.027], [8.322, 10.027, 5.206], [3.523, 3.583, 7.972], [0.672, 1.004, 9.745], [2.013, 4.384, 11.743], [0.425, 4.418, 12.086], [8.865, 8.824, 11.62], [2.605, 4.09, 5.5], [10.39, 8.672, 8.404], [2.296, 8.712, 12.282], [8.805, 6.098, 11.462], [8.427, 2.104, 10.845], [7.785, 9.936, 11.23], [9.571, 4.694, 11.247], [1.323, 4.971, 5.874], [8.034, 4.657, 5.597], [4.728, 7.453, 6.021], [4.507, 6.543, 8.474], [7.152, 0.854, 8.721], [3.943, 8.838, 6.317], [2.458, 7.455, 9.976], [4.949, 4.838, 6.322], [10.014, 4.665, 9.692], [9.481, 3.463, 7.421], [6.614, 1.457, 5.524], [8.233, 0.871, 7.502], [0.058, 4.29, 5.135], [7.512, 10.052, 9.626], [2.657, 3.035, 12.422], [3.794, 7.844, 9.139], [1.112, 4.947, 7.503], [1.286, 8.006, 5.855], [9.786, 1.728, 10.075], [1.509, 0.916, 11.141], [4.82, 10.1, 5.89], [6.773, 6.34, 7.288], [8.527, 3.513, 11.586], [9.901, 7.663, 9.545], [9.26, 3.594, 5.804], [5.319, 1.043, 6.38], [2.743, 2.959, 9.216], [3.169, 9.658, 14.644], [2.906, 1.623, 11.616], [9.29, 6.03, 7.486], [9.034, 8.709, 5.776], [0.013, 8.662, 5.127], [8.076, 6.075, 6.404], [2.578, 8.879, 5.467], [1.52, 6.485, 5.378], [8.101, 0.973, 5.879], [10.08, 11.259, 14.409], [2.03, 7.291, 11.549], [9.568, 7.475, 11.103], [0.466, 7.22, 11.821], [3.565, 8.89, 7.896], [4.25, 2.17, 5.984], [3.695, 0.495, 12.481], [8.118, 0.878, 11.862], [6.817, 6.311, 26.054], [7.422, 4.842, 22.905], [4.105, 6.548, 26.154], [4.27, 10.192, 22.429], [9.59, 1.804, 21.019], [0.366, 11.254, 22.884], [2.567, 9.646, 21.504], [4.222, 2.646, 26.194], [8.129, 1.197, 26.196], [5.659, 8.93, 21.756], [0.31, 2.832, 24.095], [9.297, 10.222, 22.39], [1.275, 6.546, 17.406], [6.887, 8.239, 25.368], [1.323, 4.504, 24.585], [5.184, 8.261, 26.587], [10.403, 4.429, 26.174], [10.581, 2.008, 16.852], [5.303, 6.723, 20.783], [2.856, 7.205, 18.552], [4.758, 4.4, 22.686], [10.033, 2.344, 19.054], [7.217, 8.102, 16.7], [2.034, 4.704, 22.646], [9.48, 10.019, 25.99], [2.428, 7.413, 23.087], [3.586, 5.964, 22.224], [7.674, 11.248, 22.113], [0.738, 2.729, 21.936], [7.946, 8.997, 26.761], [8.232, 7.122, 24.223], [9.095, 6.048, 25.748], [5.612, 2.895, 24.761], [4.326, 2.746, 21.76], [2.636, 3.055, 25.112], [4.815, 6.336, 24.34], [2.602, 2.011, 22.501], [2.251, 5.961, 25.591], [2.9, 0.938, 26.354], [8.404, 9.952, 24.279], [6.307, 4.817, 24.606], [4.288, 11.298, 20.468], [3.161, 10.278, 24.086], [0.568, 11.001, 18.887], [10.178, 7.708, 26.234], [4.095, 9.875, 25.824], [7.604, 9.77, 17.98], [6.648, 2.357, 18.864], [4.552, 4.596, 26.669], [5.413, 0.956, 26.314], [7.94, 4.236, 25.652], [3.563, 3.792, 20.087], [10.309, 8.138, 22.728], [8.994, 6.164, 22.508], [9.686, 4.161, 22.122], [9.306, 2.74, 25.531], [10.219, 4.459, 18.231], [0.127, 1.291, 26.141], [3.663, 5.38, 18.178], [8.004, 2.838, 21.942], [6.749, 1.056, 24.688], [1.379, 8.199, 21.422], [8.242, 1.064, 18.836], [2.798, 8.289, 26.05], [1.609, 1.159, 24.62], [5.866, 10.941, 18.252], [1.215, 7.766, 24.842], [5.72, 9.71, 24.421], [8.157, 2.382, 23.899], [10.407, 5.979, 24.121], [0.757, 9.735, 24.957], [5.235, 1.359, 22.886], [4.075, 8.836, 19.104], [9.27, 6.846, 15.995], [5.542, 8.201, 11.624], [6.33, 7.863, 20.862], [8.335, 3.712, 19.75], [10.128, 9.43, 20.593], [2.216, 4.184, 10.14], [6.207, 6.915, 11.549], [3.64, 3.884, 18.56], [1.306, 8.584, 19.152], [1.92, 1.624, 16.862], [2.538, 6.716, 20.512], [8.195, 10.835, 16.274], [6.256, 2.78, 20.753], [9.084, 5.199, 19.146], [0.122, 9.577, 19.137], [7.524, 3.355, 17.308], [8.498, 2.915, 14.874], [9.736, 6.139, 20.377], [1.044, 3.0, 20.018], [0.941, 5.311, 15.064], [1.3, 8.076, 15.111], [4.941, 3.197, 18.128], [3.203, 11.208, 17.902], [9.301, 1.462, 15.579], [8.02, 6.197, 18.073], [7.632, 7.409, 21.543], [6.787, 8.562, 19.538], [7.091, 5.707, 15.787], [9.523, 9.097, 18.198], [3.15, 8.354, 16.765], [4.635, 8.402, 12.892], [2.489, 3.172, 17.789], [2.268, 9.095, 15.786], [7.865, 6.74, 16.621], [1.467, 10.235, 16.378], [6.377, 9.496, 11.86], [5.828, 3.262, 15.228], [4.281, 10.498, 18.962], [7.216, 3.825, 15.692], [2.501, 1.947, 15.46], [0.561, 6.599, 15.886]]}, "run_times": ["melt and quench of 2 cells with the learned potential PET-MAD, 64 runs (186 atoms): 2,482 to 6,458 s each on 4 vCPUs (AMD EPYC, Intel Xeon).", "r²SCAN relaxation, 127 runs (186 atoms): 178 to 1,046 s each on 16 vCPUs (AMD EPYC, Intel Xeon).", "HSE06 single point, 4 runs (186 atoms): 775 to 1,343 s each on 16 vCPUs (AMD EPYC, Intel Xeon)."]}